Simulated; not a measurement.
{"formula": "Li4Sr3P4", "space_group": "Immm", "property": "effective masses", "method": {"name": "r²SCAN without spin–orbit coupling or phonons, as the bare bands' conductivity masses, averaged over each edge's carriers at 300 K", "program": "The DFT code and BoltzTraP2 26.3.1"}, "notes": ["A carrier's mass is the harmonic mean over directions.", "The distance to the next band is the least at one k-point, among the states within 0.1 eV of the edge.", "Coordinates of k are in the reciprocal axes of the conventional cell."], "caution": "Some of these results are doubtful; see the notes after them.", "structure": {"cell": {"a": 4.406, "b": 6.802, "c": 14.655}, "sites": [["Li", "8l", 0, 0.3046, 0.323], ["Sr", "2a", 0, 0, 0], ["Sr", "4j", 0.5, 0, 0.3695], ["P", "4h", 0, 0.1671, 0.5], ["P", "4i", 0, 0, 0.2117]], "relaxed_in": "r²SCAN", "starting_structure": "a calculated one, made by putting other elements into a structure from the Materials Project or the Crystallography Open Database and relaxing it with the learned potential PET-OMat"}, "values": {"electron_mass_mₑ": 0.55, "electron_masses_by_direction_mₑ": {"along b": 0.24, "along a": 0.8, "along c": 12}, "electron_density_of_states_mass_mₑ": 1.4, "effective_density_of_conduction_states_at_300_K_per_cm3": 4.1e+19, "conduction_bottom_at": "near k = (0, 0.5, 0.04)", "distance_to_the_next_conduction_band_eV": 1.1, "hole_mass_mₑ": 0.44, "hole_masses_by_direction_mₑ": {"along b": 0.29, "along a": 0.35, "along c": 2.1}, "hole_density_of_states_mass_mₑ": 0.6, "effective_density_of_valence_states_at_300_K_per_cm3": 1.2e+19, "valence_top_at": "zone-boundary point k = (0, 0, 1)", "distance_to_the_next_valence_band_eV": 0.14}, "ground_state": {"method": "r²SCAN", "program": "dft", "energy_above_hull_meV_per_atom": 0, "magnetic_order": "none"}, "notes_on_the_results": {"notes": ["The gap of these bands, 0.44 eV, is well under HSE06's with spin–orbit coupling, 0.80, so a light band's mass is probably too light.", "The remaining notes are on the crystal's structure and ground state.", "In r²SCAN, a gap as narrow as this crystal's is often half the real one, or less."], "on_the_method": {"known_error": "These bands' gap is far from HSE06's, which our tests don't cover, and a light band's mass can then be off by a factor of two or more."}}, "run_times": {"this_property": ["r²SCAN single point with band energies, 2 runs (11 atoms, 120 k-points): 7 s (bands at 1 k-point) and 12 s (bands at 51 k-points) on 4 vCPUs (AMD EPYC).", "r²SCAN single point with band energies, 5 runs (11 atoms, 120 k-points): from 6 s (bands at 146 k-points) to 11 s (bands at 320 k-points) on 16 vCPUs (AMD EPYC), summing to 42 s.", "BoltzTraP2, band interpolation and Boltzmann transport (11 atoms, 3 bands, 675 irreducible k-points): 24 s on 4 vCPUs (AMD EPYC).", "Together these used 14 vCPU-minutes."]}}